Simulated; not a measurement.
{"formula": "CuAlW2O8", "space_group": "P2/c", "property": "refractive index and optical absorption", "method": {"name": "r²SCAN by independent particles, moved to HSE06's gap, without excitons, local fields, phonons or spin–orbit coupling", "program": "dft", "known_error": "In our tests on 54 crystals with direct gaps over 1.2 eV, it missed the refractive index measured below the gap by 3% on average, while Abbe numbers were about a quarter too high, and absorption near the edge was often only half the measured."}, "notes": ["If p, d or f levels of W form a band edge, spin–orbit coupling mixes them, which can brighten a weak or forbidden transition, though not one that parity forbids.", "The onsets share the error of HSE06's gap. In our tests on nine compounds of Cu with an early transition metal, HSE06 was usually too wide, by 0.3 eV on average, and in two such oxides of Ag it was within 0.25.", "The remaining notes are on the crystal's structure and ground state.", "r²SCAN binds monovalent Cu in oxides too weakly against divalent Cu and the metal, by about 0.1 eV for each Cu atom in our test against measurement. So it makes Cu₂O unstable against CuO and Cu, though the real one is stable.", "r²SCAN puts Cu's and Ag's filled d levels too high, so such a compound's gap is typically 0.8 to 1.5 eV too narrow, and can close."], "values": {"refractive_index_at_long_wavelengths": 2.7, "electronic_permittivity": 7.3, "refractive_index_at_589_nm": 3.93, "refractive_index_at_589_nm_by_polarisation": {"along b": 3.54, "at 14° from a": 3.88, "at 42° from c": 4.33}, "birefringence_at_long_wavelengths": 0.324, "birefringence_at_589_nm": 0.792, "abbe_number": null, "onset_of_direct_absorption_at_1_per_μm_eV": 1.99, "onset_above_band_gap_eV": 0.3, "onset_of_direct_absorption_at_10_per_μm_eV": 2.07, "direct_absorption_at_589_nm_per_μm": 14, "efficiency_of_an_ideal_solar_cell_0.5_μm_thick_by_direct_absorption_percent": 19.3}, "structure": {"cell": {"a": 4.919, "b": 5.613, "c": 10.245, "beta": 118.39}, "sites": [["Cu", "2e", 0, 0.1536, 0.25], ["Al", "2f", 0.5, 0.8307, 0.25], ["W", "4g", 0.2629, 0.3211, 0.006], ["O", "4g", 0.1929, 0.3865, 0.6111], ["O", "4g", 0.2469, 0.0948, 0.1272], ["O", "4g", 0.2894, 0.1475, 0.8626], ["O", "4g", 0.3213, 0.3861, 0.3845]], "relaxed_in": "r²SCAN", "starting_structure": "a calculated one from the Materials Project"}, "ground_state": {"method": "r²SCAN", "program": "dft", "energy_above_hull_meV_per_atom": 37, "magnetic_order": "none"}, "notes_on_the_results": {"notes": ["Every transition is moved up by 0.82 eV, which makes the least direct gap 1.89 eV, as in HSE06. The band gap in HSE06 is 1.69 eV, and without phonons nothing is absorbed between the two.", "The transition across r²SCAN's least direct gap, at Γ, is forbidden or nearly so: its Kane energy 2|p|²/m is under 0.01 eV. No transition at that point up to 3.0 eV higher has a mean Kane energy of 1 eV.", "The polarisations' onsets lie close together: their spread, from where one reaches 1 per μm to where all do, is 0.06 eV.", "Up to 9 eV, the mean ε₂, smoothed by 0.1 eV, has peaks of 10 at 2.6 eV and 6.4 at 6.1 eV.", "Light of 589 nm lies above the direct gap, so the index there is the real part of a complex one, which we haven't tested and which can change fast with the wavelength. The mean index doesn't rise from 656 nm to 486, where it is 3.36 and 3.30, so it has no Abbe number.", "Sunlight (AM1.5G) offers 22.6 mA/cm² above the band gap of 1.69 eV, of which a film 500 nm thick on a mirror, with no reflection at its front, absorbs 15.1 by direct transitions. With only the radiative loss of a perfect absorber with that gap, a film's efficiency would be 19.3%."]}, "run_times": {"this_property": ["HSE06 single point with band energies (24 atoms, 75 k-points, bands at 12 k-points): 42 s on 16 vCPUs (AMD EPYC).", "r²SCAN single point with independent-particle optics (24 atoms, 140 k-points, 178 bands, k·p interpolation between the k-points): 43 s on 16 vCPUs (AMD EPYC).", "r²SCAN single point with independent-particle optics (24 atoms, 140 k-points, 1 k-point for the optics, 50 empty bands): 18 s on 16 vCPUs (AMD EPYC).", "Together these used 27 vCPU-minutes."]}}